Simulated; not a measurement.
{"formula": "Ba2ZnSn", "space_group": "P2_1/m", "property": "relaxed structure and formation energy", "method": {"name": "r²SCAN", "program": "dft", "known_error": "On alloys and other crystals with few anions or none in our tests, it missed measured formation enthalpies by 0.05 eV per atom and volumes by 1.5% on average. Its competing phases and elements may have used any of our builds. Put on one zero, their energies agreed within 0.13 meV per atom in nine of ten, but about one magnetic run in fifty ended in another state."}, "notes": ["A learned potential took the relaxation's first steps, and DFT finished it. No distortion of lower symmetry was looked for, except any that an order of spins or orbitals brings, so the crystal may be unstable against one.", "The values with spin–orbit coupling rest on a further run, with no atom moved. All the others leave it out.", "The hull is built from a list of measured and predicted phases of these elements, in the same method. Most of those were relaxed by a learned potential and then loosely by DFT, which in a few left the potential's cell as it was.", "A label such as Ba1 counts that element's sites, in the structure's order.", "The formation energy is relative to bcc Ba, hcp Zn and grey Sn.", "r²SCAN puts grey tin, the reference for Sn, about 0.1 eV per atom too far below white tin, the metal (against the real difference in Mehl et al., arXiv:2010.07168). So a metal's formation energy can be about 0.1 eV too high for each Sn atom, as our fit to measured intermetallics also finds, with a wide scatter. That changes its energy above the hull only where elemental Sn is a competing phase."], "caution": "Some of these results are doubtful; see the notes after them.", "structure": {"cell": {"a": 7.096, "b": 4.823, "c": 9.502, "beta": 109.67}, "sites": [["Ba", "2e", 0.2117, 0.25, 0.4178], ["Ba", "2e", 0.2232, 0.25, 0.9397], ["Zn", "2e", 0.6145, 0.25, 0.778], ["Sn", "2e", 0.6388, 0.25, 0.2858]], "relaxed_in": "r²SCAN", "before_relaxation": {"source": "a calculated one from the Alexandria database", "space_group": "P2_1/m", "cell": {"a": 7.093, "b": 4.915, "c": 9.419, "beta": 109.45}, "sites": [["Ba", "2e", 0.211, 0.25, 0.4181], ["Ba", "2e", 0.2214, 0.25, 0.9383], ["Zn", "2e", 0.6192, 0.25, 0.7783], ["Sn", "2e", 0.6413, 0.25, 0.2863]]}}, "values": {"formation_energy_eV_per_atom": -0.539, "energy_above_hull_meV_per_atom": 86, "cohesive_energy_eV_per_atom": 2.74, "band_gap_eV": 0.0, "states_at_fermi_level_per_eV_per_atom": 0.16, "unenhanced_sommerfeld_coefficient_mJ_per_K2_per_mol_of_atoms": 0.37, "density_g_per_cm3": 4.97, "volume_Å3_per_atom": 38.28, "magnetic_order": "none", "formation_energy_with_spin_orbit_eV_per_atom": -0.541, "band_gap_with_spin_orbit_eV": 0.0, "states_at_fermi_level_with_spin_orbit_per_eV_per_atom": 0.16, "dimensions_of_bonding": 3, "is_polar": false, "nearest_neighbours_Å": {"Zn–Sn": 2.95, "Ba–Zn": 3.5}, "neighbours": {"Ba1": "3 Zn (2 at 3.51 and 1 at 3.65 Å), 4 Sn (2 at 3.59, 1 at 3.65 and 1 at 3.83 Å) and 7 Ba at 4.45 to 4.57 Å", "Ba2": "4 Zn (2 at 3.50, 1 at 3.60 and 1 at 4.07 Å), 3 Sn (2 at 3.58 and 1 at 3.60 Å) and 7 Ba at 4.42 to 4.57 Å", "Zn": "2 Sn at 2.95 Å (110° apart) and 7 Ba at 3.50 to 4.07 Å", "Sn": "2 Zn at 2.95 Å (110° apart) and 7 Ba at 3.58 to 3.83 Å"}, "lowest_mixture_of_other_formulas": [{"formula": "Ba2Sn", "space_group": "Pnma", "share_of_atoms": 0.625, "formation_energy_eV_per_atom": -0.769, "structure_is_from": "the Materials Project"}, {"formula": "BaZn5", "space_group": "Cmcm", "share_of_atoms": 0.25, "formation_energy_eV_per_atom": -0.26, "structure_is_from": "the Materials Project"}, {"formula": "BaZnSn", "space_group": "P6_3/mmc", "share_of_atoms": 0.125, "formation_energy_eV_per_atom": -0.636, "structure_is_from": "the Materials Project"}], "energy_above_that_mixture_meV_per_atom": 86}, "notes_on_the_results": {"notes": ["The states at the Fermi level are averaged over about 0.1 eV. Its bands overlap so little that this average may be what gives it most of them, so they and the Sommerfeld coefficient are only rough.", "Another structure of this formula, one built by analogy with a form of Ba₂HgSn, in space group Fm-3m, lies 12 meV per atom above the crystal.", "No moments survive from a start with parallel spins.", "It has no gap, as the valence and conduction bands overlap, by at least 0.10 eV.", "With spin–orbit coupling it has no gap, as the valence and conduction bands overlap by at least 0.10 eV. Without it there is none, as they overlap by at least 0.10 eV. The two overlaps come from different k-points, so a change in them needn't all be the coupling's.", "Its bands, in r²SCAN, touch or overlap only slightly, and that functional can close a real gap."]}, "run_times": {"relaxation_and_ground_state": ["The learned potential PET-MAD, first guess at the structure, which DFT may not use (8 atoms): 12 s on 4 vCPUs (AMD EPYC).", "r²SCAN single point, 2 runs (8 atoms): 16 s (120 k-points, light settings) and 32 s (36 k-points, spin-polarised) on 4 vCPUs (Intel Xeon).", "r²SCAN single point (8 atoms, 120 k-points, spin-polarised, light settings): 11 s on 16 vCPUs (Intel Xeon).", "r²SCAN relaxation, 2 runs (8 atoms): 26 s (120 k-points, 7 steps) and 35 s (300 k-points, 5 steps) on 16 vCPUs (Intel Xeon).", "r²SCAN single point with band energies, 3 runs (8 atoms, 144 k-points): from 13 s (bands at 55 k-points) to 20 s (bands at 65 k-points) on 16 vCPUs, summing to 47 s.", "r²SCAN single point with density of states (8 atoms, 72 k-points, 576-point k-mesh for the density of states): 17 s on 16 vCPUs (Intel Xeon).", "r²SCAN+SOC single point with density of states (8 atoms, 72 k-points, 576-point k-mesh for the density of states): 1.8 min on 16 vCPUs (AMD EPYC).", "r²SCAN+SOC single point with band energies (8 atoms, 72 k-points, bands at 16 k-points): 18 s on 16 vCPUs (AMD EPYC).", "Together these used 73 vCPU-minutes."]}}